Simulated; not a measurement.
{"formula": "SrCa4(PO4)3F", "space_group": "P6_3", "property": "elastic stiffness", "method": {"name": "r²SCAN, from the stresses under strains of about 1% with the atoms relaxed, at 0 K", "program": "dft", "known_error": "In our tests of r²SCAN on semiconductors and insulators without moments, the bulk modulus was typically 6% from the measured one (167 crystals), and the shear modulus 4%, mostly too high (57)."}, "notes": ["The constants are the independent ones, in Voigt's notation, with x along a and y in the plane of a and b.", "The first three moduli are a polycrystal's, as Hill's means of Reuss's and Voigt's bounds, and they give the sound speeds and the Debye temperature. The hydrostatic bulk modulus is a single crystal's, in the limit of zero pressure. The minimum conductivity is Cahill's estimate of what vibrations alone would carry in the same solid fully disordered, at high temperature, and isn't the crystal's.", "An elastically stable crystal can still have unstable vibrations.", "The remaining notes are on the crystal's structure and ground state.", "The gap in r²SCAN is typically 20 to 30% too narrow, by our tests."], "values": {"bulk_modulus_GPa": 93.1, "shear_modulus_GPa": 49.2, "young_modulus_GPa": 125, "poisson_ratio": 0.28, "elastically_stable": true, "elastic_constants_GPa": {"C11": 157, "C12": 54.6, "C13": 60.5, "C33": 174, "C44": 45.4}, "density_g_per_cm3": 3.43, "hydrostatic_bulk_modulus_GPa": 92.9, "bulk_modulus_bounds_GPa": [92.9, 93.3], "shear_modulus_bounds_GPa": [49.0, 49.3], "universal_anisotropy_index": 0.03, "bulk_over_shear_modulus": 1.89, "young_moduli_along_x_y_z_GPa": [128, 128, 139], "linear_compressibilities_along_x_y_z_per_TPa": [3.84, 3.84, 3.08], "longitudinal_sound_speed_km_per_s": 6.8, "transverse_sound_speed_km_per_s": 3.79, "mean_sound_speed_km_per_s": 4.22, "debye_temperature_K": 538, "minimum_lattice_thermal_conductivity_W_per_m_K": 1.5}, "structure": {"cell": {"a": 9.402, "c": 6.987}, "sites": [["Sr", "2b", "1/3", "2/3", -0.0023], ["Ca", "2b", "1/3", "2/3", 0.4977], ["Ca", "6c", 0.0071, 0.2476, 0.2475], ["P", "6c", 0.0278, 0.3927, 0.7497], ["O", "6c", 0.0752, 0.3247, 0.5756], ["O", "6c", 0.0956, 0.3517, 0.9293], ["O", "6c", 0.113, 0.5817, 0.7306], ["O", "6c", 0.1597, 0.6844, 0.2636], ["F", "2a", 0, 0, 0.2686]], "relaxed_in": "r²SCAN", "starting_structure": "a calculated one from the Materials Project"}, "ground_state": {"method": "r²SCAN", "program": "dft", "energy_above_hull_meV_per_atom": 4, "magnetic_order": "none"}, "run_times": {"this_property": ["r²SCAN relaxation in a fixed cell for the elastic constants, 5 runs (42 atoms, 45 k-points): from 20 s (2 steps) to 95 s (6 steps) on 16 vCPUs (AMD EPYC), summing to 4.5 min."]}}